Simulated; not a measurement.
{"material": "Na(110) on Si-ended Ti₃SiC₂(0001) (312 MAX structure)", "family": "metal films on conducting carbides and nitrides", "design": {"metal": "Na(110)", "substrate": "Ti3SiC2(0001):Si"}, "interface": "Na(110) on Si-ended Ti₃SiC₂(0001) (312 MAX structure)", "metal_structure": "bcc", "model": "A clean film on a clean face, at 0 K. It is strained to a common cell with at least six of its atoms to a layer, and never to a smaller one or a multiple of that, even where the two lattices match, so it usually meets the face at many different sites. The work of adhesion is the work to part them, or twice the metal's surface energy if that is less. The contact angle follows from it by the Young–Dupré equation.", "method": "r²SCAN+rVV10 with PAW at 450 eV, in the DFT code. The learned potential PET-MAD searched for the face's reconstruction and the film's placing, and DFT relaxed the lowest that it found, with the ceramic's lower half held and the film's outer layers rigid. There is no dipole correction. Each material's crystal and surface energy, and an insulator's band edges, were calculated once beforehand, and aren't among this design's timed runs.", "check_against_measurements": {"summary": "The work of adhesion was compared with published wetting, mostly read at second hand (Samsonov 1980, Xiao 1996, Nicholas 1998, Frage 2002, and others). Nearly all is of liquid drops, whose works were divided by 0.78, the median ratio of the liquids' measured tensions to the calculated surface energies. Only six pairs on these crystals were scored, too few for a verdict. Changes between Ag, Cu, Co and Ni on TiN were 0.89 J/m² off, against 1.68 for predicting none. The one change of substrate was 2.7 J/m² off, against a single doubtful angle for Co on ZrN, so the least change is supported only for a change of metal. On TiN and TiC, Ag, Cu, Co and Sn came out 0.5 to 1.2 J/m² too high. Pairs that reacted in the laboratory or were disputed were left out, though some are allowed here, such as Co on TiC. The angle was not scored, and the height is unchecked. Those six are all on the rock salt structure. Two that were found later, Cu on Mo₂C and Ag on Ti₂SnC, were missed by 0.1 and 0.2 J/m². The second was calculated to wet fully, so its value is just twice silver's surface energy. The other structures are unchecked, as are films of Sb, Bi and compounds.", "properties": {"work of adhesion": {"bar": "missed, with an error in a change of 1.30 J/m² where at most 0.45 was allowed, on 4 independent changes where 8 were needed", "least_change_taken_as_resolved": "1.5 J/m²"}}}, "warnings": ["This face's ending names its highest atoms, or an ionic crystal's highest cation, which needn't make up its whole outer plane."], "work_of_adhesion_J_per_m2": 0.53, "work_to_part_J_per_m2": 1.48, "work_to_part_before_sides_relax_J_per_m2": 1.73, "work_to_part_by_PET_MAD_J_per_m2": 1.87, "given_back_as_sides_relax_J_per_m2": {"film": 0.04, "ceramic": 0.21}, "contact_angle_degrees": 0, "metal_surface_energy_J_per_m2": 0.26, "ceramic_surface_energy_mean_of_both_faces_J_per_m2": 3.21, "first_layer_above_highest_ceramic_atom_angstrom": 2.08, "first_layer_to_nearest_ceramic_atom": {"Na–Ti": {"least_angstrom": 4.33, "mean_angstrom": 4.47, "film_atoms": 6, "film_atoms_near_the_least": 6, "near_means_within_angstrom": 0.35}, "Na–C": {"least_angstrom": 5.24, "mean_angstrom": 5.52, "film_atoms": 6, "film_atoms_near_the_least": 4, "near_means_within_angstrom": 0.35}, "Na–Si": {"least_angstrom": 2.93, "mean_angstrom": 2.98, "film_atoms": 6, "film_atoms_near_the_least": 6, "near_means_within_angstrom": 0.35}}, "in_the_top_angstrom_of_a_cell_of_the_bare_face": "1 Si", "area_angstrom2": 73.1, "film_principal_strains": [0.0152, -0.0426], "angle_as_laid_between_film_shortest_in_plane_bond_and_face_shortest_repeat_degrees": 13.9, "k_mesh": [3, 3, 1], "crystals": ["Ti₃SiC₂ is indexed in P63/mmc, with a = 3.062 Å, c = 17.650 Å, as DFT relaxed it. It started from the Crystallography Open Database's entry 9009647, which PET-MAD relaxed first."], "structure_relaxed_by_PET_MAD": {"cell_angstrom": [[-7.654, 2.651, 0.0], [-4.592, -7.954, 0.0], [0.0, 0.0, 38.138]], "elements": ["Ti", "Ti", "Ti", "Ti", "Ti", "Ti", "Ti", "Ti", "Ti", "C", "C", "C", "C", "C", "C", "C", "C", "C", "Ti", "Ti", "Ti", "Ti", "Ti", "Ti", "Ti", "Ti", "Ti", "C", "C", "C", "C", "C", "C", "C", "C", "C", "Ti", "Ti", "Ti", "Ti", "Ti", "Ti", "Ti", "Ti", "Ti", "Si", "Si", "Si", "Si", "Si", "Si", "Si", "Si", "Si", "Ti", "Ti", "Ti", "Ti", "Ti", "Ti", "Ti", "Ti", "Ti", "C", "C", "C", "C", "C", "C", "C", "C", "C", "Ti", "Ti", "Ti", "Ti", "Ti", "Ti", "Ti", "Ti", "Ti", "C", "C", "C", "C", "C", "C", "C", "C", "C", "Ti", "Ti", "Ti", "Ti", "Ti", "Ti", "Ti", "Ti", "Ti", "Si", "Si", "Si", "Si", "Si", "Si", "Si", "Si", "Si", "Na", "Na", "Na", "Na", "Na", "Na", "Na", "Na", "Na", "Na", "Na", "Na", "Na", "Na", "Na", "Na", "Na", "Na", "Na", "Na", "Na", "Na", "Na", "Na"], "positions_angstrom": [[-6.122, -3.534, 5.5], [-9.184, -3.534, 5.5], [-4.591, -6.186, 5.5], [-4.591, -0.883, 5.5], [-7.653, -0.883, 5.5], [-3.06, -3.534, 5.5], [-7.653, -6.186, 5.5], [-6.122, 1.769, 5.5], [-1.53, -0.883, 5.5], [-4.591, -4.418, 6.531], [-7.653, -4.418, 6.531], [-10.714, -4.418, 6.531], [-3.061, -1.767, 6.531], [-6.122, -1.767, 6.531], [-9.184, -1.767, 6.531], [-6.122, -7.069, 6.531], [-4.591, 0.885, 6.531], [-7.653, 0.885, 6.531], [-10.715, -2.651, 7.865], [-6.122, -5.302, 7.865], [-9.184, -5.302, 7.865], [-9.184, 0.001, 7.865], [-4.592, -2.651, 7.865], [-7.653, -2.651, 7.865], [-12.245, -5.302, 7.865], [-3.061, 0.001, 7.865], [-6.122, 0.001, 7.865], [-6.123, -3.534, 9.128], [-9.184, -3.534, 9.128], [-4.592, -6.186, 9.128], [-4.592, -0.883, 9.128], [-7.653, -0.883, 9.128], [-3.061, -3.534, 9.128], [-7.653, -6.186, 9.128], [-6.123, 1.768, 9.128], [-1.53, -0.883, 9.128], [-4.592, -4.418, 10.231], [-7.654, -4.418, 10.231], [-10.715, -4.418, 10.231], [-3.061, -1.767, 10.231], [-6.123, -1.767, 10.231], [-9.184, -1.767, 10.231], [-6.123, -7.07, 10.231], [-4.592, 0.884, 10.231], [-7.654, 0.884, 10.231], [-3.062, -5.303, 12.272], [-6.123, -5.303, 12.272], [-9.185, -5.303, 12.272], [-1.531, -2.651, 12.272], [-4.592, -2.651, 12.272], [-7.654, -2.651, 12.272], [0.0, 0.0, 12.272], [-3.062, 0.0, 12.272], [-6.123, 0.0, 12.272], [-4.586, -4.42, 14.304], [-7.649, -4.42, 14.302], [-10.714, -4.42, 14.304], [-3.054, -1.763, 14.308], [-6.118, -1.764, 14.305], [-9.183, -1.762, 14.302], [-6.117, -7.073, 14.31], [-4.587, 0.884, 14.306], [-7.652, 0.888, 14.312], [-6.115, -3.538, 15.405], [-9.187, -3.537, 15.4], [-4.583, -6.198, 15.418], [-4.587, -0.88, 15.417], [-7.65, -0.875, 15.408], [-3.055, -3.532, 15.412], [-7.648, -6.193, 15.41], [-6.124, 1.765, 15.417], [-1.522, -0.882, 15.426], [-3.065, -5.299, 16.715], [-6.1, -5.322, 16.689], [-9.196, -5.307, 16.698], [-1.522, -2.638, 16.731], [-4.58, -2.644, 16.689], [-7.667, -2.636, 16.682], [-4.579, -7.966, 16.758], [-3.047, -0.01, 16.722], [-6.126, 0.016, 16.723], [-4.581, -4.444, 18.005], [-7.66, -4.419, 17.926], [-10.704, -4.429, 18.028], [-3.052, -1.76, 18.009], [-6.137, -1.757, 17.97], [-9.192, -1.745, 17.958], [-6.086, -7.094, 18.052], [-4.583, 0.884, 17.989], [-7.65, 0.885, 18.094], [-6.124, -3.559, 18.983], [-9.176, -3.502, 19.058], [-4.57, -6.216, 19.173], [-4.612, -0.9, 19.107], [-7.65, -0.908, 19.116], [-3.079, -3.496, 19.102], [-7.627, -6.159, 19.029], [-6.058, 1.751, 19.203], [-1.555, -0.866, 19.206], [-2.796, -6.486, 21.338], [-5.981, -4.893, 21.232], [-8.417, -5.071, 21.2], [-2.752, -2.184, 21.407], [-5.106, -2.591, 21.144], [-9.276, -1.677, 21.22], [-4.465, -8.265, 21.312], [-3.811, 0.472, 21.231], [-6.162, -0.166, 21.27], [-8.305, 0.252, 23.434], [-11.415, -1.832, 23.321], [-13.937, -4.343, 23.277], [-12.117, 1.546, 23.708], [-15.072, -0.359, 23.146], [-10.101, -5.846, 23.521], [-6.44, -0.354, 26.67], [-9.234, -2.603, 26.539], [-12.037, -4.776, 26.609], [-10.208, 0.913, 26.687], [-13.102, -1.214, 26.581], [-15.815, -3.506, 26.627], [-8.289, 0.344, 29.662], [-11.096, -1.866, 29.662], [-13.902, -4.075, 29.662], [-12.116, 1.669, 29.662], [-14.922, -0.54, 29.662], [-10.075, -5.401, 29.662], [-6.376, -0.319, 32.638], [-9.182, -2.529, 32.638], [-11.988, -4.738, 32.638], [-10.203, 1.007, 32.638], [-13.009, -1.203, 32.638], [-15.815, -3.412, 32.638]]}, "structure_relaxed_by_DFT": {"cell_angstrom": [[-7.654, 2.651, 0.0], [-4.592, -7.954, 0.0], [0.0, 0.0, 38.138]], "elements": ["Ti", "Ti", "Ti", "Ti", "Ti", "Ti", "Ti", "Ti", "Ti", "C", "C", "C", "C", "C", "C", "C", "C", "C", "Ti", "Ti", "Ti", "Ti", "Ti", "Ti", "Ti", "Ti", "Ti", "C", "C", "C", "C", "C", "C", "C", "C", "C", "Ti", "Ti", "Ti", "Ti", "Ti", "Ti", "Ti", "Ti", "Ti", "Si", "Si", "Si", "Si", "Si", "Si", "Si", "Si", "Si", "Ti", "Ti", "Ti", "Ti", "Ti", "Ti", "Ti", "Ti", "Ti", "C", "C", "C", "C", "C", "C", "C", "C", "C", "Ti", "Ti", "Ti", "Ti", "Ti", "Ti", "Ti", "Ti", "Ti", "C", "C", "C", "C", "C", "C", "C", "C", "C", "Ti", "Ti", "Ti", "Ti", "Ti", "Ti", "Ti", "Ti", "Ti", "Si", "Si", "Si", "Si", "Si", "Si", "Si", "Si", "Si", "Na", "Na", "Na", "Na", "Na", "Na", "Na", "Na", "Na", "Na", "Na", "Na", "Na", "Na", "Na", "Na", "Na", "Na", "Na", "Na", "Na", "Na", "Na", "Na"], "positions_angstrom": [[-6.122, -3.534, 5.5], [-9.184, -3.534, 5.5], [-4.591, -6.186, 5.5], [-4.591, -0.883, 5.5], [-7.653, -0.883, 5.5], [-3.06, -3.534, 5.5], [-7.653, -6.186, 5.5], [-6.122, 1.769, 5.5], [-1.53, -0.883, 5.5], [-4.591, -4.418, 6.531], [-7.653, -4.418, 6.531], [-10.714, -4.418, 6.531], [-3.061, -1.767, 6.531], [-6.122, -1.767, 6.531], [-9.184, -1.767, 6.531], [-6.122, -7.069, 6.531], [-4.591, 0.885, 6.531], [-7.653, 0.885, 6.531], [-10.715, -2.651, 7.865], [-6.122, -5.302, 7.865], [-9.184, -5.302, 7.865], [-9.184, 0.001, 7.865], [-4.592, -2.651, 7.865], [-7.653, -2.651, 7.865], [-12.245, -5.302, 7.865], [-3.061, 0.001, 7.865], [-6.122, 0.001, 7.865], [-6.123, -3.534, 9.128], [-9.184, -3.534, 9.128], [-4.592, -6.186, 9.128], [-4.592, -0.883, 9.128], [-7.653, -0.883, 9.128], [-3.061, -3.534, 9.128], [-7.653, -6.186, 9.128], [-6.123, 1.768, 9.128], [-1.53, -0.883, 9.128], [-4.592, -4.418, 10.231], [-7.654, -4.418, 10.231], [-10.715, -4.418, 10.231], [-3.061, -1.767, 10.231], [-6.123, -1.767, 10.231], [-9.184, -1.767, 10.231], [-6.123, -7.07, 10.231], [-4.592, 0.884, 10.231], [-7.654, 0.884, 10.231], [-3.062, -5.303, 12.272], [-6.123, -5.303, 12.272], [-9.185, -5.303, 12.272], [-1.531, -2.651, 12.272], [-4.592, -2.651, 12.272], [-7.654, -2.651, 12.272], [0.0, 0.0, 12.272], [-3.062, 0.0, 12.272], [-6.123, 0.0, 12.272], [-4.591, -4.42, 14.298], [-7.656, -4.42, 14.294], [-10.719, -4.42, 14.3], [-3.059, -1.767, 14.302], [-6.124, -1.765, 14.298], [-9.19, -1.762, 14.296], [-6.118, -7.076, 14.306], [-4.592, 0.88, 14.305], [-7.652, 0.886, 14.309], [-6.123, -3.534, 15.398], [-9.189, -3.537, 15.398], [-4.592, -6.192, 15.414], [-4.592, -0.884, 15.413], [-7.656, -0.877, 15.405], [-3.064, -3.532, 15.408], [-7.651, -6.19, 15.402], [-6.125, 1.765, 15.416], [-1.527, -0.883, 15.417], [-3.07, -5.301, 16.679], [-6.12, -5.306, 16.666], [-9.189, -5.311, 16.671], [-1.527, -2.642, 16.692], [-4.596, -2.647, 16.667], [-7.665, -2.641, 16.659], [-4.584, -7.96, 16.708], [-3.06, -0.01, 16.689], [-6.121, 0.001, 16.693], [-4.597, -4.432, 17.983], [-7.656, -4.422, 17.912], [-10.708, -4.423, 17.982], [-3.065, -1.765, 17.963], [-6.145, -1.76, 17.954], [-9.196, -1.749, 17.935], [-6.099, -7.086, 18.0], [-4.587, 0.883, 17.959], [-7.651, 0.884, 18.022], [-6.135, -3.552, 18.99], [-9.17, -3.516, 19.008], [-4.59, -6.216, 19.114], [-4.611, -0.899, 19.077], [-7.66, -0.903, 19.071], [-3.068, -3.503, 19.051], [-7.633, -6.174, 19.01], [-6.084, 1.75, 19.116], [-1.545, -0.873, 19.123], [-2.804, -6.441, 21.282], [-5.928, -4.936, 21.187], [-8.4, -5.045, 21.145], [-2.695, -2.122, 21.287], [-5.066, -2.591, 21.117], [-9.244, -1.661, 21.165], [-4.458, -8.296, 21.234], [-3.787, 0.462, 21.179], [-6.17, -0.104, 21.201], [-8.286, 0.249, 23.41], [-11.362, -1.785, 23.31], [-13.908, -4.347, 23.242], [-12.134, 1.569, 23.651], [-15.046, -0.389, 23.105], [-10.097, -5.805, 23.492], [-6.432, -0.363, 26.65], [-9.222, -2.612, 26.481], [-12.038, -4.782, 26.562], [-10.207, 0.909, 26.634], [-13.092, -1.223, 26.553], [-15.813, -3.518, 26.602], [-8.295, 0.345, 29.66], [-11.101, -1.864, 29.66], [-13.908, -4.074, 29.66], [-12.122, 1.671, 29.66], [-14.928, -0.539, 29.66], [-10.081, -5.4, 29.66], [-6.381, -0.318, 32.636], [-9.188, -2.527, 32.636], [-11.994, -4.737, 32.636], [-10.208, 1.008, 32.636], [-13.015, -1.202, 32.636], [-15.821, -3.411, 32.636]]}, "work_of_adhesion_is_capped": "The calculated work to part is larger than the metal's own work of cohesion, so the work of adhesion is the latter. The work to part is the interface's, and a margin of under about 0.1 J/m² doesn't settle which would break first.", "run_times": ["search of a film's placings with PET-MAD (132 atoms): 152 s on 16 vCPUs (AMD EPYC).", "r²SCAN+rVV10 relaxation of a slab, 5 runs (24 to 132 atoms): 20 to 1,517 s each on 16 vCPUs (AMD EPYC, Intel Xeon)."]}